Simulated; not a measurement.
{"formula": "La3Y4Te8", "space_group": "C2/m", "property": "electric field gradients and quadrupole couplings", "method": {"name": "r²SCAN+rVV10", "program": "dft", "known_error": "In our tests on 74 crystals, 83 quadrupole couplings of various elements lay typically 10% from the measured ones, and within 25% four times in five, though small ones can be far off."}, "notes": ["The gradients are for atoms at rest. Vzz is the tensor's principal value of largest size. A coupling is the size of eQVzz/h, for the isotope's tabulated quadrupole moment Q (Stone, IAEA, INDC(NDS)-0833, 2021). A site's number counts its element's sites in the structure's order.", "Spin–orbit coupling is left out, which can move the gradients at and beside Te. In our tests it moved some heavy elements' by next to nothing, and Bi's in Bi₂Se₃ by over half."], "caution": "Some of these results are doubtful; see the notes after them.", "values": {"sites": {"La1": {"Vzz_1e21_V_per_m2": -0.61, "asymmetry": 0.3, "Vzz_axis": "along a (towards a neighbouring Te)", "isotope": "139La", "quadrupole_coupling_size_MHz": 3.03, "highest_NQR_line_MHz": 0.643}, "La2": {"Vzz_1e21_V_per_m2": -0.66, "asymmetry": 0.72, "Vzz_axis": "at 26° to its shortest bond (to Te)", "isotope": "139La", "quadrupole_coupling_size_MHz": 3.3, "highest_NQR_line_MHz": 0.668}, "Y1": {"Vzz_1e21_V_per_m2": -0.86, "asymmetry": 0.16}, "Y2": {"Vzz_1e21_V_per_m2": -0.48, "asymmetry": 0.85}, "Y3": {"Vzz_1e21_V_per_m2": -0.48, "asymmetry": 0.51}, "Te1": {"Vzz_1e21_V_per_m2": -8.2, "asymmetry": 0.99}, "Te2": {"Vzz_1e21_V_per_m2": -8.53, "asymmetry": 0.9}, "Te3": {"Vzz_1e21_V_per_m2": 5.43, "asymmetry": 0.19}, "Te4": {"Vzz_1e21_V_per_m2": -5.75, "asymmetry": 0.21}}}, "structure": {"cell": {"a": 12.545, "b": 12.557, "c": 8.833, "beta": 134.66}, "sites": [["La", "2a", 0, 0, 0], ["La", "4e", 0.25, 0.25, 0], ["Y", "2b", 0, 0.5, 0], ["Y", "2d", 0, 0.5, 0.5], ["Y", "4f", 0.25, 0.25, 0.5], ["Te", "4g", 0, 0.2555, 0], ["Te", "4h", 0, 0.2497, 0.5], ["Te", "4i", 0.2544, 0, 0.5106], ["Te", "4i", 0.2563, 0, 0.0014]], "relaxed_in": "r²SCAN+rVV10", "starting_structure": "a calculated one from the Alexandria database"}, "ground_state": {"method": "r²SCAN+rVV10", "program": "dft", "energy_above_hull_meV_per_atom": 28, "magnetic_order": "none"}, "notes_on_the_results": {"notes": ["At La1, a coarser mesh of k-points changes the gradient by 9%.", "At La2, a coarser mesh of k-points changes the gradient by 15%.", "At Y1, Y2, Y3, Te1, Te2, Te3 and Te4, a coarser mesh of k-points may change the gradient by up to a quarter, or by 0.04 × 10²¹ V/m² where it is small.", "Where the asymmetry is near 1, Vzz's sign and axis say little."]}, "run_times": {"this_property": ["r²SCAN+rVV10 single point with electric field gradients, 2 runs (15 atoms): 21 s (192 k-points) and 35 s (392 k-points) on 16 vCPUs (AMD EPYC)."]}}